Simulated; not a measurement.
{"formula": "Sr3Sc4O9", "space_group": "R3", "property": "elastic stiffness", "method": {"name": "r²SCAN, from the stresses under strains of about 1% with the atoms relaxed, at 0 K", "program": "dft", "known_error": "In our tests of r²SCAN on semiconductors and insulators without moments, the bulk modulus was typically 6% from the measured one (167 crystals), and the shear modulus 4%, mostly too high (57)."}, "notes": ["The constants are the independent ones, in Voigt's notation, with x along a and y in the plane of a and b.", "The first three moduli are a polycrystal's, as Hill's means of Reuss's and Voigt's bounds, and they give the sound speeds and the Debye temperature. The hydrostatic bulk modulus is a single crystal's, in the limit of zero pressure. The minimum conductivity is Cahill's estimate of what vibrations alone would carry in the same solid fully disordered, at high temperature, and isn't the crystal's.", "An elastically stable crystal can still have unstable vibrations.", "The remaining notes are on the crystal's structure and ground state.", "The gap in r²SCAN is typically 20 to 30% too narrow, by our tests."], "values": {"bulk_modulus_GPa": 133, "shear_modulus_GPa": 62.7, "young_modulus_GPa": 163, "poisson_ratio": 0.3, "elastically_stable": true, "elastic_constants_GPa": {"C11": 246, "C12": 103, "C13": 60.8, "C33": 259, "C44": 42.7, "C14": -3.8, "C15": -0.1}, "density_g_per_cm3": 4.45, "hydrostatic_bulk_modulus_GPa": 133, "bulk_modulus_bounds_GPa": [133, 133], "shear_modulus_bounds_GPa": [59.0, 66.5], "universal_anisotropy_index": 0.64, "bulk_over_shear_modulus": 2.12, "young_moduli_along_x_y_z_GPa": [197, 197, 238], "linear_compressibilities_along_x_y_z_per_TPa": [2.39, 2.39, 2.74], "longitudinal_sound_speed_km_per_s": 6.98, "transverse_sound_speed_km_per_s": 3.76, "mean_sound_speed_km_per_s": 4.19, "debye_temperature_K": 522, "minimum_lattice_thermal_conductivity_W_per_m_K": 1.4}, "structure": {"cell": {"a": 5.671, "c": 23.6}, "sites": [["Sr", "3a", 0, 0, 0], ["Sr", "3a", 0, 0, 0.1686], ["Sr", "3a", 0, 0, 0.5774], ["Sc", "3a", 0, 0, 0.3029], ["Sc", "3a", 0, 0, 0.4276], ["Sc", "3a", 0, 0, 0.7415], ["Sc", "3a", 0, 0, 0.8669], ["O", "9b", 0.0127, 0.5733, 0.0294], ["O", "9b", 0.1068, 0.3347, 0.9182], ["O", "9b", 0.1151, 0.7735, 0.4763]], "relaxed_in": "r²SCAN", "starting_structure": "a calculated one from the Alexandria database"}, "ground_state": {"method": "r²SCAN", "program": "dft", "energy_above_hull_meV_per_atom": 39, "magnetic_order": "none"}, "run_times": {"this_property": ["r²SCAN relaxation in a fixed cell for the elastic constants, 4 runs (16 atoms, 81 k-points): from 18 s to 52 s (both of those: 4 steps) on 16 vCPUs, summing to 2.2 min.", "r²SCAN relaxation in a fixed cell for the elastic constants (16 atoms, 81 k-points, 3 steps): 15 s on 4 vCPUs (AMD EPYC 9R45).", "Together these used 36 vCPU-minutes."]}}